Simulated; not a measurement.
{"formula": "CuSeCl", "space_group": "Cmce", "property": "band gap", "method": {"name": "HSE06, without phonons or spin–orbit coupling", "program": "dft", "known_error": "We have no test on such magnets, and in our tests on 44 magnetic insulators of 3d metals HSE06 missed the measured gap by 0.7 eV on average."}, "notes": ["Whether the gap is direct is judged in the zone of the magnetic cell, which is twice as large as the crystal's primitive cell and folds its bands.", "The remaining notes are on the crystal's structure and ground state.", "r²SCAN binds monovalent Cu in halides too weakly against divalent Cu and the metal, by 0.3 to 0.5 eV for each Cu atom in our tests against measurement. So it makes the real CuCl, CuBr and CuI unstable, and halides with less Cu too stable.", "r²SCAN+rVV10 can choose the wrong magnetic order, or give one to a crystal that really has none."], "values": {"band_gap_eV": 1.05, "gap_type": "indirect", "least_direct_gap_eV": 1.09, "sizes_of_the_largest_moments_within_atomic_spheres_μB": {"Cu": 0.33, "Se": 0.17}}, "structure": {"cell": {"a": 6.264, "b": 12.848, "c": 6.861}, "sites": [["Cu", "8e", 0.25, 0.0763, 0.25], ["Se", "8f", 0, 0.05, 0.6414], ["Cl", "8f", 0, 0.1768, 0.0941]], "relaxed_in": "r²SCAN+rVV10", "starting_structure": "a calculated one from the Alexandria database"}, "ground_state": {"method": "r²SCAN+rVV10", "program": "dft", "energy_above_hull_meV_per_atom": 75, "band_gap_eV": 0.15, "magnetic_order": "antiferromagnetic"}, "notes_on_the_results": {"notes": ["The remaining notes are on the crystal's structure and ground state.", "Another structure of this formula, one from Alexandria in space group P2_1/c, lies 71 meV per atom below the crystal."]}, "run_times": {"this_property": ["HSE06 single point with band energies, 6 runs (24 atoms, 18 k-points, spin-polarised): from 83 s (bands at 6 k-points) to 3.1 min (bands at 15 k-points) on 32 vCPUs (Intel Xeon), summing to 13 min."]}}